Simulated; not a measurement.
{"formula": "Sr3TiTaO7", "space_group": "Imm2", "property": "magnetic ordering temperature, exchange couplings and magnons", "method": {"name": "r²SCAN linear response, with a classical Monte Carlo", "program": "The DFT code and UppASD 6.0.2", "known_error": "Our tests had too few crystals with such spins to give its error, but a weak ferromagnet's temperature can be over ten times too high."}, "notes": ["These values belong to the calculated collinear order, which may well not be the real one, and another order would have others.", "The spins are turned slightly, with all the electrons free to relax, and the energy is mapped on E = −Σ J e·e over pairs of unit vectors, so a positive J favours parallel spins.", "The response is on a k-mesh of 675 points, with 132 empty bands and a smearing of 0.1 eV.", "The response leaves out the U with which the crystal was relaxed.", "The model leaves out anisotropy, which can hold a collinear order against a small gain.", "The Curie–Weiss temperature is much rougher than an ordering temperature, and can have the wrong sign where couplings compete.", "A coupling's neighbours are the number of such pairs that an atom of its first site has, on average.", "The values leave out spin–orbit coupling.", "The remaining notes are on the crystal's structure and ground state.", "r²SCAN+U can choose the wrong magnetic order, or give one to a crystal that really has none.", "A U can give moments to a compound with one d electron that really has none, as it does the metal SrVO₃, and VO₂, whose ions really pair.", "With a U, an order of the d orbitals can distort a crystal far more than it really does."], "caution": "Some of these results are doubtful; see the notes after them.", "structure": {"cell": {"a": 3.965, "b": 3.99, "c": 20.659}, "sites": [["Sr", "2a", 0, 0, 0], ["Sr", "2a", 0, 0, 0.1726], ["Sr", "2a", 0, 0, 0.3713], ["Ti", "2a", 0, 0, 0.5827], ["Ta", "2a", 0, 0, 0.7799], ["O", "2a", 0, 0, 0.4862], ["O", "2a", 0, 0, 0.686], ["O", "2a", 0, 0, 0.8777], ["O", "2b", 0, 0.5, 0.0886], ["O", "2b", 0, 0.5, 0.2819], ["O", "2b", 0, 0.5, 0.5861], ["O", "2b", 0, 0.5, 0.7821]], "relaxed_in": "r²SCAN+U (U = 1.4 eV on Ti)", "starting_structure": "a calculated one, made by putting other elements into a structure from the Materials Project or the Crystallography Open Database and relaxing it with the learned potential PET-OMat"}, "values": {"curie_temperature_K": null, "mean_field_temperature_K": 383, "curie_weiss_temperature_K": 380, "model_keeps_the_order": false, "magnon_bandwidth_meV": null, "mean_spins_with_what_they_induce_μB": {"Ti": 0.68}, "chief_couplings": [{"pair": "Ti–Ti", "distance_Å": 3.96, "neighbours": 2, "J_meV": 25.8}, {"pair": "Ti–Ti", "distance_Å": 3.99, "neighbours": 2, "J_meV": 37.3}, {"pair": "Ti–Ti", "distance_Å": 5.62, "neighbours": 4, "J_meV": -3.9}, {"pair": "Ti–Ti", "distance_Å": 8.88, "neighbours": 4, "J_meV": -1.8}, {"pair": "Ti–Ti", "distance_Å": 8.91, "neighbours": 4, "J_meV": -1.9}, {"pair": "Ti–Ti", "distance_Å": 10.71, "neighbours": 8, "J_meV": -0.08}]}, "ground_state": {"method": "r²SCAN+U", "program": "dft", "energy_above_hull_meV_per_atom": 18, "magnetic_order": "ferromagnetic", "kind_of_order_is_decided_in_this_method": false}, "notes_on_the_results": {"notes": ["An oxide or a halide without a gap is often a false metal, whose couplings can be far from the real crystal's.", "In this calculation it is a metal.", "All of one atom's couplings add up to: Ti +98.2 meV. The model fades them out between 7 and 14 Å, and each sum is of the faded ones, though the chief couplings are given whole.", "Cooled in UppASD, the model ends in another collinear order, 0.41 meV per spin below this order. That gain is 0.8% of the cooled state's energy. In that state the Ti–Ti pairs at 10.71 Å that are parallel in this order have a mean cosine of −1.00, and the Ti–Ti pairs at 12.10 Å that are parallel in this order have a mean cosine of −1.00.", "In a classical Monte Carlo (UppASD) the cooled state orders at 118 K, against 383 K in mean field. Since that state isn't the collinear order that was calculated, only the mean-field figure, which is nearly the same for both, is given as a value. Moments this small change their size as they turn, which the model leaves out, so the temperatures may be wrong by a factor of two or more.", "The remaining notes are on the crystal's structure and ground state.", "The crystal's structure is within 0.1 Å of space group I4mm.", "The crystal's relaxation began in space group I4mm with 12 atoms in the primitive cell, and didn't keep that symmetry.", "The magnetic order is undecided, since the lowest states are too close to rank with confidence.", "The ground state's Fermi level lies about 1.2 eV above a gap of about 2.3 eV, with 1 electron between them for every 12 atoms.", "The crystal comes out as a metal with its U, which suits insulators: a U favours moments, and an order of charges or orbitals that would open a gap can be missed."]}, "run_times": {"this_property": ["r²SCAN single point (12 atoms, 96 k-points, spin-polarised, light settings): 37 s on 4 vCPUs (AMD EPYC).", "r²SCAN single point with exchange couplings (12 atoms, 675 k-points, spin-polarised): 9.8 min on 16 vCPUs (AMD EPYC).", "UppASD, classical Heisenberg Monte Carlo temperature scan with the model's ground state (1 spin and 34 couplings per cell, supercells of some thousands of spins): 32 s on 16 vCPUs (AMD EPYC).", "Together these used 2.8 vCPU-hours."]}}